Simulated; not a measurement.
{"formula": "C10H6F4I2N2S", "space_group": "P-1", "property": "band gap", "method": {"name": "HSE06, without phonons or spin–orbit coupling, but for the values that name the coupling", "program": "dft", "known_error": ""}, "notes": ["The change that spin–orbit coupling makes to the gap is from HSE06 made self-consistent with it."], "structure": {"cell": {"a": 7.373, "b": 7.979, "c": 11.356, "alpha": 83.49, "beta": 83.29, "gamma": 84.8}, "sites": [["C", "2i", 0.0332, 0.2977, 0.2971], ["C", "2i", 0.0685, 0.2627, 0.5064], ["C", "2i", 0.0948, 0.8151, 0.4742], ["C", "2i", 0.1334, 0.3204, 0.3895], ["C", "2i", 0.1301, 0.7797, 0.6819], ["C", "2i", 0.1493, 0.7835, 0.0473], ["C", "2i", 0.1845, 0.9216, 0.0974], ["C", "2i", 0.1958, 0.8358, 0.5664], ["C", "2i", 0.4435, 0.7521, 0.0832], ["C", "2i", 0.4601, 0.0205, 0.1727], ["H", "2i", 0.0247, 0.7486, 0.0191], ["H", "2i", 0.0971, 1.0307, 0.1211], ["H", "2i", 0.3278, 0.568, 0.0027], ["H", "2i", 0.3964, 0.1472, 0.1518], ["H", "2i", 0.3968, 0.9864, 0.8642], ["H", "2i", 0.4527, 0.9894, 0.2691], ["N", "2i", 0.3097, 0.6814, 0.0389], ["N", "2i", 0.3661, 0.9017, 0.1188], ["S", "2i", 0.3368, 0.3287, 0.9085], ["I", "2i", 0.1991, 0.2868, 0.6592], ["I", "2i", 0.3709, 0.4483, 0.3448], ["F", "2i", 0.0882, 0.3519, 0.1837], ["F", "2i", 0.1608, 0.8767, 0.3647], ["F", "2i", 0.2229, 0.7982, 0.7728], ["F", "2i", 0.352, 0.9101, 0.5435]], "relaxed_in": "r²SCAN+rVV10", "starting_structure": "a measured one from the Crystallography Open Database"}, "values": {"band_gap_eV": 3.16, "gap_type": "direct", "valence_top_at": "Γ", "conduction_bottom_at": "Γ", "least_direct_gap_eV": 3.16, "band_gap_with_spin_orbit_eV": 3.18, "least_direct_gap_with_spin_orbit_eV": 3.18}, "ground_state": {"method": "r²SCAN+rVV10", "program": "dft", "energy_above_hull_meV_per_atom": 338, "band_gap_eV": 2.42, "band_gap_with_spin_orbit_eV": 2.44, "magnetic_order": "none"}, "notes_on_the_results": {"notes": ["The remaining notes are on the crystal's structure and ground state.", "Its volume ends 7% smaller than in the measured structure from which it began. The calculation leaves out thermal and zero-point expansion."]}, "run_times": {"this_property": ["HSE06 single point with band energies (50 atoms, 18 k-points, bands at 6 k-points): 47 s on 32 vCPUs (Intel Xeon).", "HSE06 single point (50 atoms, 8 k-points): 15 s on 32 vCPUs (Intel Xeon).", "HSE06+SOC single point (50 atoms, 8 k-points): 2.8 min on 32 vCPUs (Intel Xeon).", "Together these used 2.1 vCPU-hours."]}}